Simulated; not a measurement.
{"formula": "CaSnP", "space_group": "P4/nmm", "property": "surface energy and work function", "of": {"face": "(0 0 1)", "termination": "Ca, with P at 0.09 Å beneath it as cut"}, "method": {"name": "r²SCAN+rVV10 on a slab", "program": "dft", "known_error": "In our r²SCAN tests, work functions were 0.2 eV too low on average and up to 0.7 (37 faces of 16 crystals), and five elements' mean surface energies within 21% of measurement; compounds' are untested."}, "notes": ["The surface stress is rough: in our test on one face of a metal, it went from 0.8 to 1.9 N/m with the mesh and the thickness.", "The cut breaks 11.5 Ca–P (2.88 Å) bonds per nm², for the two new faces together.", "The slab is bare and stoichiometric. A learned potential (PET-OMat) chose its cut and starting positions, from which r²SCAN+rVV10 relaxed it. A reconstruction may have been missed, and no other thickness was tried.", "The values leave out spin–orbit coupling."], "values": {"surface_energy_J_per_m2": 0.55, "work_function_eV": 3.33, "tensile_surface_stress_averaged_over_directions_N_per_m": 0.8, "outer_atoms_move_out_from_slab_middle_A": {"Ca": -0.17}}, "structure": {"origin_choice": 2, "cell": {"a": 4.162, "c": 8.775}, "sites": [["Ca", "2c", 0.25, 0.25, 0.1587], ["Sn", "2c", 0.25, 0.25, 0.5504], ["P", "2c", 0.25, 0.25, 0.8306]], "relaxed_in": "r²SCAN+rVV10", "starting_structure": "a calculated one, made by putting other elements into a structure from the Materials Project or the Crystallography Open Database and relaxing it with the learned potential PET-OMat", "slab": {"atoms": 12, "thickness_A": 17.5, "surface_cell": {"a": 4.16, "b": 4.16, "gamma": 90.0}}}, "ground_state": {"method": "r²SCAN+rVV10", "program": "dft", "energy_above_hull_meV_per_atom": 0, "magnetic_order": "none"}, "run_times": {"this_property": ["The learned potential PET-OMat, first guess at the structure, which DFT may not use (6 atoms): 11 s on 4 vCPUs (AMD EPYC).", "The learned potential PET-OMat, screening and relaxations of candidate slabs, 3 runs (at most 112 atoms): from 37 s (1 face) to 3.4 min (14 faces) on 16 vCPUs, summing to 4.7 min.", "r²SCAN+rVV10 relaxation in a fixed cell, 4 runs (cell with vacuum, 5 steps): from 14 s (12 atoms, 81 k-points) to 2.9 min (30 atoms, 35 k-points) on 16 vCPUs (Intel Xeon), summing to 5.3 min.", "r²SCAN+rVV10 single point, 7 runs: from 6 s (6 atoms, 1,456 k-points) to 1.9 min (48 atoms, 49 k-points, cell with vacuum) on 16 vCPUs, summing to 4.9 min.", "r²SCAN+rVV10 single point (6 atoms, 1,352 k-points): 27 s on 4 vCPUs (Intel Xeon).", "Together these used 4.0 vCPU-hours.", "These runs were for 4 cuts of its faces together."]}}